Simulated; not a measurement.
{"series": "H that leaves one passivated site, to end in a back bond (at H132, a dangling bond on Si, backed by three Si (a centre of the Pb family)) in a stack of SiO₂ on Si(001) (model 2), by the charge", "what_changes": "the charge", "about": "These values are gathered from the members' own records, and the series may have further members that aren't given here. A pair of members is compared in the methods that have both. The methods disagree on it if two put it in opposite orders, each by more than any stated margin, and it's otherwise too close to tell if one is within that margin. Signs are counted likewise. A percentage is null where the mean size is within the margin. Agreement between methods doesn't show that they're right.", "quantities": [{"quantity": "the barrier from the start, in eV", "methods_and_checks": [{"for": ["−1"], "about": "Plane-wave PAW DFT, with waves that fade out about a cutoff of 510 eV and end at 561, the one k-point (¼, ¼, ¼) and 0.01 eV of Gaussian smearing. A learned potential proposed each route, and r²SCAN and HSE06 each relaxed its ends and its elastic band, unless a member's note says otherwise. The other hybrids are single points on HSE06's path, and the other functionals on r²SCAN's. Each member has its own lowest route, so the partner atoms can differ, as well as what the series changes. A route has a start and an end. Each is this route's own local minimum, with the reactants or the products side by side, and their lowest form can lie well under it. Against 10 measured activation energies of H₂'s reaction with dangling bonds and of the H's loss, with zero-point terms, HSE06 was 0.35 eV off on average (16% of their size). That missed our marks, but beat predicting no change between like cases. The others' mean misses were: HISS 0.36 eV (17%), r²SCAN 0.39 eV (18%). At the Si and Ge of a channel, its barriers counted from H₂ in the gas were on average 0.33 eV too low (21%), and its energies to free an H atom 0.48 eV too high (18%). Some of the measured barriers count from H₂ dissolved in the oxide, which could move that first error by 0.1 eV (6%) either way. Those are all in Si, SiGe, SiC or SiO₂, and no other material's, passivant's or step's energy was checked. For SiO₂ on Si(001) (model 2), the HSE06 barrier for holes from Si into amorphous SiO₂, as a mean over its interfaces, is 0.73 eV (16%) under the median of 4 laboratories' measurements. For SiO₂ on Si(001) (model 2), the HSE06 barrier for electrons from the valence edge of Si into amorphous SiO₂, as a mean over its interfaces, is 0.51 eV (12%) under the median of 2 laboratories' measurements. "}, {"for": ["no added charge"], "about": "Plane-wave PAW DFT, with waves that fade out about a cutoff of 510 eV and end at 561, the one k-point (¼, ¼, ¼) and 0.01 eV of Gaussian smearing. A learned potential proposed each route, and r²SCAN and HSE06 each relaxed its ends and its elastic band, unless a member's note says otherwise. The other hybrids are single points on HSE06's path, and the other functionals on r²SCAN's. Each member has its own lowest route, so the partner atoms can differ, as well as what the series changes. A route has a start and an end. Each is this route's own local minimum, with the reactants or the products side by side, and their lowest form can lie well under it. Against 10 measured activation energies of H₂'s reaction with dangling bonds and of the H's loss, with zero-point terms, HSE06 was 0.35 eV off on average (16% of their size). That missed our marks, but beat predicting no change between like cases. The others' mean misses were: HISS 0.36 eV (17%), r²SCAN 0.39 eV (18%). At the Si and Ge of a channel, its barriers counted from H₂ in the gas were on average 0.33 eV too low (21%), and its energies to free an H atom 0.48 eV too high (18%). Some of the measured barriers count from H₂ dissolved in the oxide, which could move that first error by 0.1 eV (6%) either way. Those are all in Si, SiGe, SiC or SiO₂, and no other material's, passivant's or step's energy was checked."}], "members": [{"member": "−1", "note": "It breaks Si123–Si131. It forms Si131–H258. The hybrids' values are single points on r²SCAN's path. In HSE06, HISS and r²SCAN throughout the step a carrier stays in the stack's own bands, or on atoms further from the site, so the reacting atoms have another charge than the cell's, and the energies have no correction.", "HSE06": 1.7, "HISS": 1.86, "r²SCAN": 1.62}, {"member": "no added charge", "note": "It breaks Si123–Si131. It forms Si131–H258.", "HSE06": 1.69, "HISS": 1.84, "r²SCAN": 1.61, "RPBE": 1.56}], "agreement": {"margin": 0.05, "all methods": {"on_each_member's_sign": {"agree": 2, "disagree": 0}, "on_each_pair's_order": {"agree": 0, "disagree": 0, "too_close_to_tell": 1}}, "HISS against HSE06": {"on_each_member's_sign": {"agree": 2, "disagree": 0}, "on_each_pair's_order": {"agree": 0, "disagree": 0, "too_close_to_tell": 1}, "mean_difference": 0.155, "mean_absolute_difference_as_percent_of_the_mean_size": 9.1, "mean_absolute_difference_in_changes_between_members_as_percent_of_their_mean_size": null}, "r²SCAN against HSE06": {"on_each_member's_sign": {"agree": 2, "disagree": 0}, "on_each_pair's_order": {"agree": 0, "disagree": 0, "too_close_to_tell": 1}, "mean_difference": -0.08, "mean_absolute_difference_as_percent_of_the_mean_size": 4.7, "mean_absolute_difference_in_changes_between_members_as_percent_of_their_mean_size": null}}}, {"quantity": "the reverse barrier, in eV", "methods_and_checks": [{"for": ["−1"], "about": "Plane-wave PAW DFT, with waves that fade out about a cutoff of 510 eV and end at 561, the one k-point (¼, ¼, ¼) and 0.01 eV of Gaussian smearing. A learned potential proposed each route, and r²SCAN and HSE06 each relaxed its ends and its elastic band, unless a member's note says otherwise. The other hybrids are single points on HSE06's path, and the other functionals on r²SCAN's. Each member has its own lowest route, so the partner atoms can differ, as well as what the series changes. A route has a start and an end. Each is this route's own local minimum, with the reactants or the products side by side, and their lowest form can lie well under it. Against 10 measured activation energies of H₂'s reaction with dangling bonds and of the H's loss, with zero-point terms, HSE06 was 0.35 eV off on average (16% of their size). That missed our marks, but beat predicting no change between like cases. The others' mean misses were: HISS 0.36 eV (17%), r²SCAN 0.39 eV (18%). At the Si and Ge of a channel, its barriers counted from H₂ in the gas were on average 0.33 eV too low (21%), and its energies to free an H atom 0.48 eV too high (18%). Some of the measured barriers count from H₂ dissolved in the oxide, which could move that first error by 0.1 eV (6%) either way. Those are all in Si, SiGe, SiC or SiO₂, and no other material's, passivant's or step's energy was checked. For SiO₂ on Si(001) (model 2), the HSE06 barrier for holes from Si into amorphous SiO₂, as a mean over its interfaces, is 0.73 eV (16%) under the median of 4 laboratories' measurements. For SiO₂ on Si(001) (model 2), the HSE06 barrier for electrons from the valence edge of Si into amorphous SiO₂, as a mean over its interfaces, is 0.51 eV (12%) under the median of 2 laboratories' measurements. "}, {"for": ["no added charge"], "about": "Plane-wave PAW DFT, with waves that fade out about a cutoff of 510 eV and end at 561, the one k-point (¼, ¼, ¼) and 0.01 eV of Gaussian smearing. A learned potential proposed each route, and r²SCAN and HSE06 each relaxed its ends and its elastic band, unless a member's note says otherwise. The other hybrids are single points on HSE06's path, and the other functionals on r²SCAN's. Each member has its own lowest route, so the partner atoms can differ, as well as what the series changes. A route has a start and an end. Each is this route's own local minimum, with the reactants or the products side by side, and their lowest form can lie well under it. Against 10 measured activation energies of H₂'s reaction with dangling bonds and of the H's loss, with zero-point terms, HSE06 was 0.35 eV off on average (16% of their size). That missed our marks, but beat predicting no change between like cases. The others' mean misses were: HISS 0.36 eV (17%), r²SCAN 0.39 eV (18%). At the Si and Ge of a channel, its barriers counted from H₂ in the gas were on average 0.33 eV too low (21%), and its energies to free an H atom 0.48 eV too high (18%). Some of the measured barriers count from H₂ dissolved in the oxide, which could move that first error by 0.1 eV (6%) either way. Those are all in Si, SiGe, SiC or SiO₂, and no other material's, passivant's or step's energy was checked."}], "members": [{"member": "−1", "note": "It breaks Si123–Si131. It forms Si131–H258. The hybrids' values are single points on r²SCAN's path. In HSE06, HISS and r²SCAN throughout the step a carrier stays in the stack's own bands, or on atoms further from the site, so the reacting atoms have another charge than the cell's, and the energies have no correction.", "HSE06": 0.23, "HISS": 0.29, "r²SCAN": 0.19}, {"member": "no added charge", "note": "It breaks Si123–Si131. It forms Si131–H258.", "HSE06": 0.22, "HISS": 0.27, "r²SCAN": 0.18, "RPBE": 0.15}], "agreement": {"margin": 0.05, "all methods": {"on_each_member's_sign": {"agree": 2, "disagree": 0}, "on_each_pair's_order": {"agree": 0, "disagree": 0, "too_close_to_tell": 1}}, "HISS against HSE06": {"on_each_member's_sign": {"agree": 2, "disagree": 0}, "on_each_pair's_order": {"agree": 0, "disagree": 0, "too_close_to_tell": 1}, "mean_difference": 0.055, "mean_absolute_difference_as_percent_of_the_mean_size": 24.4, "mean_absolute_difference_in_changes_between_members_as_percent_of_their_mean_size": null}, "r²SCAN against HSE06": {"on_each_member's_sign": {"agree": 2, "disagree": 0}, "on_each_pair's_order": {"agree": 0, "disagree": 0, "too_close_to_tell": 1}, "mean_difference": -0.04, "mean_absolute_difference_as_percent_of_the_mean_size": 17.8, "mean_absolute_difference_in_changes_between_members_as_percent_of_their_mean_size": null}}}, {"quantity": "the reaction energy, in eV", "methods_and_checks": [{"for": ["−1"], "about": "Plane-wave PAW DFT, with waves that fade out about a cutoff of 510 eV and end at 561, the one k-point (¼, ¼, ¼) and 0.01 eV of Gaussian smearing. A learned potential proposed each route, and r²SCAN and HSE06 each relaxed its ends and its elastic band, unless a member's note says otherwise. The other hybrids are single points on HSE06's path, and the other functionals on r²SCAN's. Each member has its own lowest route, so the partner atoms can differ, as well as what the series changes. A route has a start and an end. Each is this route's own local minimum, with the reactants or the products side by side, and their lowest form can lie well under it. Against 10 measured activation energies of H₂'s reaction with dangling bonds and of the H's loss, with zero-point terms, HSE06 was 0.35 eV off on average (16% of their size). That missed our marks, but beat predicting no change between like cases. The others' mean misses were: HISS 0.36 eV (17%), r²SCAN 0.39 eV (18%). At the Si and Ge of a channel, its barriers counted from H₂ in the gas were on average 0.33 eV too low (21%), and its energies to free an H atom 0.48 eV too high (18%). Some of the measured barriers count from H₂ dissolved in the oxide, which could move that first error by 0.1 eV (6%) either way. Those are all in Si, SiGe, SiC or SiO₂, and no other material's, passivant's or step's energy was checked. For SiO₂ on Si(001) (model 2), the HSE06 barrier for holes from Si into amorphous SiO₂, as a mean over its interfaces, is 0.73 eV (16%) under the median of 4 laboratories' measurements. For SiO₂ on Si(001) (model 2), the HSE06 barrier for electrons from the valence edge of Si into amorphous SiO₂, as a mean over its interfaces, is 0.51 eV (12%) under the median of 2 laboratories' measurements. "}, {"for": ["no added charge"], "about": "Plane-wave PAW DFT, with waves that fade out about a cutoff of 510 eV and end at 561, the one k-point (¼, ¼, ¼) and 0.01 eV of Gaussian smearing. A learned potential proposed each route, and r²SCAN and HSE06 each relaxed its ends and its elastic band, unless a member's note says otherwise. The other hybrids are single points on HSE06's path, and the other functionals on r²SCAN's. Each member has its own lowest route, so the partner atoms can differ, as well as what the series changes. A route has a start and an end. Each is this route's own local minimum, with the reactants or the products side by side, and their lowest form can lie well under it. Against 10 measured activation energies of H₂'s reaction with dangling bonds and of the H's loss, with zero-point terms, HSE06 was 0.35 eV off on average (16% of their size). That missed our marks, but beat predicting no change between like cases. The others' mean misses were: HISS 0.36 eV (17%), r²SCAN 0.39 eV (18%). At the Si and Ge of a channel, its barriers counted from H₂ in the gas were on average 0.33 eV too low (21%), and its energies to free an H atom 0.48 eV too high (18%). Some of the measured barriers count from H₂ dissolved in the oxide, which could move that first error by 0.1 eV (6%) either way. Those are all in Si, SiGe, SiC or SiO₂, and no other material's, passivant's or step's energy was checked."}], "members": [{"member": "−1", "note": "It breaks Si123–Si131. It forms Si131–H258. The hybrids' values are single points on r²SCAN's path. In HSE06, HISS and r²SCAN throughout the step a carrier stays in the stack's own bands, or on atoms further from the site, so the reacting atoms have another charge than the cell's, and the energies have no correction.", "HSE06": 1.47, "HISS": 1.57, "r²SCAN": 1.43}, {"member": "no added charge", "note": "It breaks Si123–Si131. It forms Si131–H258.", "HSE06": 1.47, "HISS": 1.57, "r²SCAN": 1.43, "RPBE": 1.41}], "agreement": {"margin": 0.05, "all methods": {"on_each_member's_sign": {"agree": 2, "disagree": 0}, "on_each_pair's_order": {"agree": 0, "disagree": 0, "too_close_to_tell": 1}}, "HISS against HSE06": {"on_each_member's_sign": {"agree": 2, "disagree": 0}, "on_each_pair's_order": {"agree": 0, "disagree": 0, "too_close_to_tell": 1}, "mean_difference": 0.1, "mean_absolute_difference_as_percent_of_the_mean_size": 6.8, "mean_absolute_difference_in_changes_between_members_as_percent_of_their_mean_size": null}, "r²SCAN against HSE06": {"on_each_member's_sign": {"agree": 2, "disagree": 0}, "on_each_pair's_order": {"agree": 0, "disagree": 0, "too_close_to_tell": 1}, "mean_difference": -0.04, "mean_absolute_difference_as_percent_of_the_mean_size": 2.7, "mean_absolute_difference_in_changes_between_members_as_percent_of_their_mean_size": null}}}]}